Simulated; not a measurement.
{"formula": "Zr6GeAs3P2", "space_group": "C2/m", "property": "relaxed structure and formation energy", "method": {"name": "r²SCAN", "program": "dft", "known_error": "On compounds other than oxides and halides in our tests, it missed measured formation enthalpies by 0.06 eV per atom and volumes by 1.6% on average. Its competing phases and elements may have used any of our builds. Put on one zero, their energies agreed within 0.13 meV per atom in nine of ten, but about one magnetic run in fifty ended in another state."}, "notes": ["A learned potential took the relaxation's first steps, and DFT finished it. No distortion of lower symmetry was looked for, except any that an order of spins or orbitals brings, so the crystal may be unstable against one.", "The hull is built from a list of measured and predicted phases of these elements, in the same method. Most of those were relaxed by a learned potential and then loosely by DFT, which in a few left the potential's cell as it was.", "In our tests the cohesive energies of 22 transition metals missed by 0.4 eV per atom on average, and a compound carries its elements' errors in proportion.", "The states at the Fermi level are averaged over about 0.1 eV.", "A label such as Zr1 counts that element's sites, in the structure's order.", "Our list of phases has no other structure of this formula, so none was compared."], "structure": {"cell": {"a": 16.72, "b": 3.81, "c": 7.667, "beta": 103.9}, "sites": [["Zr", "4i", 0.1685, 0, 0.1011], ["Zr", "4i", 0.1727, 0, 0.5698], ["Zr", "4i", 0.4937, 0, 0.7478], ["Ge", "2a", 0, 0, 0], ["As", "2c", 0, 0, 0.5], ["As", "4i", 0.3358, 0, 0.1674], ["P", "4i", 0.3329, 0, 0.6668]], "relaxed_in": "r²SCAN", "before_relaxation": {"source": "a calculated one from the Alexandria database", "space_group": "C2/m", "cell": {"a": 16.774, "b": 3.815, "c": 7.703, "beta": 103.94}, "sites": [["Zr", "4i", 0.1693, 0, 0.1032], ["Zr", "4i", 0.1727, 0, 0.5698], ["Zr", "4i", 0.493, 0, 0.7466], ["Ge", "2a", 0, 0, 0], ["As", "2c", 0, 0, 0.5], ["As", "4i", 0.3364, 0, 0.1667], ["P", "4i", 0.3328, 0, 0.6662]]}}, "values": {"formation_energy_eV_per_atom": -1.305, "energy_above_hull_meV_per_atom": 62, "cohesive_energy_eV_per_atom": 5.76, "band_gap_eV": 0.0, "states_at_fermi_level_per_eV_per_atom": 0.4, "unenhanced_sommerfeld_coefficient_mJ_per_K2_per_mol_of_atoms": 0.94, "density_g_per_cm3": 6.35, "volume_Å3_per_atom": 19.75, "magnetic_order": "none", "dimensions_of_bonding": 3, "is_polar": false, "nearest_neighbours_Å": {"Zr–P": 2.6, "Zr–Ge": 2.7, "Zr–As": 2.71}, "neighbours": {"Zr1": "2 P at 2.61 Å, 3 As (1 at 2.72 and 2 at 2.79 Å), 1 Ge at 2.74 Å and 7 Zr (1 at 3.58, 4 at 3.72 and 2 at 3.81 Å)", "Zr2": "3 P (1 at 2.60 and 2 at 2.62 Å), 3 As (2 at 2.80 and 1 at 2.81 Å) and 9 Zr at 3.58 to 3.81 Å [ZrP₃As₃ octahedron, angles 85 to 94°]", "Zr3": "1 P at 2.61 Å, 2 Ge at 2.70 Å, 3 As (2 at 2.71 and 1 at 2.77 Å) and 10 Zr at 3.72 to 3.96 Å", "Ge": "6 Zr (4 at 2.70 and 2 at 2.74 Å) [octahedron, angles 86 to 94°]", "As1": "6 Zr (4 at 2.71 and 2 at 2.81 Å)", "As2": "6 Zr at 2.72 to 2.80 Å", "P": "6 Zr (1 at 2.60, 3 at 2.61 and 2 at 2.62 Å)"}, "shortest_distances_of_other_pairs_Å": {"Ge–Ge": 3.81}, "lowest_mixture_of_other_formulas": [{"formula": "Zr2AsP", "space_group": "P6_3/mmc", "share_of_atoms": 0.667, "formation_energy_eV_per_atom": -1.499, "structure_is_by_analogy": true}, {"formula": "ZrAs", "space_group": "P6_3/mmc", "share_of_atoms": 0.167, "formation_energy_eV_per_atom": -1.332, "structure_is_from": "the Materials Project"}, {"formula": "ZrGe", "space_group": "Pnma", "share_of_atoms": 0.167, "formation_energy_eV_per_atom": -0.875, "structure_is_from": "the Materials Project"}], "energy_above_that_mixture_meV_per_atom": 62}, "notes_on_the_results": {"notes": ["Through its 3 As and 2 P, Zr1 shares edges with 8 Zr, and corners with 9 Zr (Zr–P/As–Zr 91 to 177°). Through its 3 As and 3 P, Zr2 shares edges with 12 Zr, and corners with 6 Zr (Zr–P/As–Zr 176 to 180°). Through its 3 As and 1 P, Zr3 shares edges with 5 Zr, and corners with 10 Zr (Zr–P/As–Zr 89 to 180°). That count leaves out Ge.", "The formation energy is relative to ω-Zr (lower in r²SCAN than its usual form), diamond Ge, black As (not its usual form) and black P (measured enthalpies usually start from red P or else from white P, which lies higher).", "No lower state came from starting with parallel spins."]}, "run_times": {"relaxation_and_ground_state": ["The learned potential PET-MAD, first guess at the structure, which DFT may not use (12 atoms): 11 s on 4 vCPUs (Intel Xeon).", "r²SCAN single point, 2 runs (12 atoms): 17 s (36 k-points, spin-polarised) and 20 s (135 k-points, light settings) on 4 vCPUs (Intel Xeon).", "r²SCAN single point, 3 runs (12 atoms): from 6 s to 14 s (both of those: 135 k-points, spin-polarised, light settings) on 16 vCPUs, summing to 29 s.", "r²SCAN relaxation (12 atoms, 160 k-points, 5 steps): 9 s on 16 vCPUs (AMD EPYC).", "r²SCAN single point with band energies (12 atoms, 200 k-points, bands at 282 k-points): 9 s on 16 vCPUs (AMD EPYC).", "Together these used 16 vCPU-minutes."]}}